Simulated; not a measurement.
{"formula": "LiNpSnCl6", "space_group": "P-31c", "property": "effective masses", "method": {"name": "r²SCAN+rVV10 without spin–orbit coupling or phonons, as the bare bands' conductivity masses, averaged over each edge's carriers at 300 K", "program": "The DFT code and BoltzTraP2 26.3.1"}, "notes": ["A carrier's mass is the harmonic mean over directions.", "The distance to the next band is the least at one k-point, among the states within 0.1 eV of the edge.", "The masses are averaged over magnetic domains.", "A density-of-states mass is that of one band with both spins which would hold as many carriers.", "The moments are held in their order, which a real crystal may have lost at 300 K. Another order, even of nearly the same energy, can halve or double a heavy mass.", "In reality an actinide's 5f bands are much changed by spin–orbit coupling and by correlation, which are left out, so the figures for any edge that is made of them are only a rough guide.", "Coordinates of k are in the reciprocal axes of the conventional cell.", "The remaining notes are on the crystal's structure and ground state.", "A partly filled 5f shell has several states in r²SCAN, and a calculation can end in one that is up to 0.1 eV per atom above the lowest, with another gap and another ranking of the magnetic orders.", "The ground state's moments on neptunium are the spins alone, without the orbital moments that spin–orbit coupling brings. The real moments on neptunium, and their order, may be quite different, or they may vanish.", "r²SCAN puts the filled 5f levels of neptunium too high and the empty ones too low, so the real gap may be much wider than r²SCAN's, as it was by 1.5 to 2 eV in our tests of three dioxides.", "With spin–orbit coupling a gap in r²SCAN+rVV10 is usually too narrow, so it needn't be nearer the real one than the gap without.", "r²SCAN+rVV10 can choose the wrong magnetic order, or give one to a crystal that really has none."], "caution": "Some of these results are doubtful; see the notes after them.", "values": {"electron_mass_mₑ": 41, "electron_masses_by_direction_mₑ": {"in the ab plane": 41, "along c": 42}, "electron_density_of_states_mass_mₑ": 13, "effective_density_of_conduction_states_at_300_K_per_cm3": 1.2e+21, "conduction_bottom_at": "M", "distance_to_the_next_conduction_band_of_its_spin_eV": 0.0, "distance_to_the_conduction_bottom_of_the_other_spin_eV": 0.6, "hole_mass_mₑ": 24, "hole_masses_by_direction_mₑ": {"in the ab plane": 26, "along c": 21}, "hole_density_of_states_mass_mₑ": 9.9, "effective_density_of_valence_states_at_300_K_per_cm3": 7.8e+20, "valence_top_at": "near k = (0.32, −0.16, 0.03)", "distance_to_the_next_valence_band_of_its_spin_eV": 0.0, "distance_to_the_valence_top_of_the_other_spin_eV": 1.35}, "structure": {"cell": {"a": 6.757, "c": 12.224}, "sites": [["Li", "2c", "1/3", "2/3", 0.25], ["Np", "2d", "2/3", "1/3", 0.25], ["Sn", "2b", 0, 0, 0], ["Cl", "12i", 0.0201, 0.3596, 0.1286]], "relaxed_in": "r²SCAN+rVV10", "starting_structure": "a calculated one from the Alexandria database"}, "ground_state": {"method": "r²SCAN+rVV10", "program": "dft", "energy_above_hull_meV_per_atom": 82, "magnetic_order": "ferromagnetic", "kind_of_order_is_decided_in_this_method": false}, "notes_on_the_results": {"notes": ["The gap of these bands, 1.81 eV, is well under HSE06's, 3.42, so their edges may be other states than the real ones, or have other shapes.", "The interpolation failed our checks on a uniform k-mesh of 108 points, so these masses are from one of 336, with any finer points near the band edges.", "The remaining notes are on the crystal's structure and ground state.", "The magnetic order is undecided, since the lowest states are too close to rank with confidence.", "The gap depends on the order: in r²SCAN+rVV10 and on the same k-points, another state, with opposed spins and no net moment, has a gap that is 0.07 eV wider.", "A distortion to a lower symmetry strains the crystal by up to 0.9% and shifts atoms by up to 0.03 Å, which is averaged out in the structure that is given."], "on_the_method": {"known_error": "We have no test on magnets or on bands as narrow as its electrons' and holes', whose masses depend strongly on the functional, and whose real carriers often hop as small polarons."}}, "run_times": {"this_property": ["r²SCAN+rVV10 single point with band energies, 12 runs (18 atoms, 96 k-points, spin-polarised): from 2.1 min (bands at 1 k-point) to 15 min (bands at 319 k-points) on 16 vCPUs, summing to 65 min.", "BoltzTraP2, band interpolation and Boltzmann transport, 2 runs (18 atoms, 15 bands): 5 s (105 irreducible k-points) and 12 s (834 irreducible k-points) on 4 vCPUs (AMD EPYC).", "Together these used 17 vCPU-hours."]}}